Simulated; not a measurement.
{"formula": "Mg5In12Sn2", "space_group": "C2/m", "property": "Bader charges", "method": {"name": "r²SCAN, with Bader's analysis of the density", "program": "our DFT code", "known_error": "In our tests on over 100 crystals, our DFT code's and VASP's mean charges of an element differed by 0.01 e in the median, and by about 0.3 e at most, in perchlorates, where our DFT code's match a calculation with all the electrons."}, "notes": ["Sites are numbered by element in the order of the structure's list, and are given only where an element's atoms differ by 0.05 e or more.", "A Bader charge is not an oxidation state: in a salt it's usually smaller, and in an alloy it also counts how the atoms share the space.", "Our own script averages the atoms' charges, and gives any maximum of the density on a bond between two like atoms of a non-metal or metalloid to those atoms.", "Electrons between the atoms, as in an electride, count as an atom's unless the density has a maximum there.", "The values leave out spin–orbit coupling."], "values": {"mean_charges_e": {"Mg": 1.41, "In": -0.52, "Sn": -0.39}, "charges_of_unlike_sites_e": {"Mg1": 1.36, "Mg2": 1.41, "Mg3": 1.44, "In1": -0.28, "In2": -0.32, "In3": -0.78, "In4": -0.5}, "mean_basin_volumes_Å3": {"Mg": 9.1, "In": 30.8, "Sn": 31.9}}, "structure": {"cell": {"a": 14.254, "b": 9.263, "c": 7.26, "beta": 89.56}, "sites": [["Mg", "2a", 0, 0, 0], ["Mg", "4i", 0.2421, 0, 0.0035], ["Mg", "4i", 0.3499, 0, 0.5991], ["In", "4i", 0.1475, 0, 0.3924], ["In", "4i", 0.4453, 0, 0.2119], ["In", "8j", 0.1035, 0.2646, 0.0969], ["In", "8j", 0.1992, 0.2375, 0.7009], ["Sn", "4h", 0, 0.2403, 0.5]], "relaxed_in": "r²SCAN", "starting_structure": "a calculated one from the Alexandria database"}, "ground_state": {"method": "r²SCAN", "program": "our DFT code", "energy_above_hull_meV_per_atom": 88, "magnetic_order": "none"}, "run_times": {"this_property": ["Our DFT code, r²SCAN single point with Bader charges (19 atoms, 192 k-points): 14 s on 16 vCPUs (AMD EPYC)."]}}